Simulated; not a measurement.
{"formula": "NbRu5Si4", "space_group": "P4/mmm", "property": "orbital make-up of the electronic states", "method": {"name": "r²SCAN, with Löwdin's projections of the states", "program": "our DFT code", "known_error": "In our tests on 61 crystals, our DFT code and VASP agreed within 0.05 eV on a centre and 1 point on a share nine times in ten, but another choice of orbitals often changes a share by 10 to 60% of itself, and typically moves a centre by 0.1 eV, or by 0.3 for an early metal's d and 0.7 for a metal's p."}, "notes": ["Our DFT code projects the states on free atoms' orbitals, made orthogonal by Löwdin's method, and our own script averages over energy, so counts and shares are approximate.", "A shell's centre is the mean energy of the middle 80% of its filled states, over all its element's atoms, and its marks are the means around their 10% and 90% points. Its count includes its share of the bonds, so a formally empty shell has one too.", "Energies are from the Fermi level, and states are counted down to −12 eV, or −17 for Nb 4d and Si 3p. A shell may have gaps between its marks, so its centre is a mean and needn't be a level. Weight in a distant band can pull a mark far out, and the centre too.", "Densities of states are of both spins, and are converged to about 5%, except beside narrow peaks and in dips. Those at the Fermi level are averaged over about 0.1 eV, so beside a steep edge they take in its tail.", "The rest of the states lies in shells that aren't named, such as most elements' outer s, or in no orbital, as between the atoms. Most metals' empty p shells aren't projected on, so their neighbours' counts and shares take in part of that weight."], "values": {"filled_shells": {"Nb 4d": {"electrons_per_atom": 4.0, "centre_eV": -2.31, "lower_mark_eV": -4.6, "upper_mark_eV": -0.3}, "Ru 4d": {"electrons_per_atom": 7.5, "centre_eV": -3.06, "lower_mark_eV": -6.5, "upper_mark_eV": -1.0}, "Si 3p": {"electrons_per_atom": 2.5, "centre_eV": -5.12, "lower_mark_eV": -8.8, "upper_mark_eV": -1.7}}, "states_at_the_fermi_level_per_eV_per_atom": 0.35, "mean_states_per_eV_per_atom_in_ranges_from_the_fermi_level": {"−1.5 to 0 eV": 0.67, "−0.3 to 0 eV": 0.44, "0 to 0.3 eV": 0.3, "0 to 1.5 eV": 0.3}, "shares_at_the_fermi_level_percent": {"Ru 4d": 44, "Nb 4d": 30, "Si 3p": 10, "the rest": 16}, "states_at_the_fermi_level_per_eV_per_atom_of_its_element": {"Nb 4d": 1.06, "Ru 4d": 0.31, "Si 3p": 0.088}}, "structure": {"cell": {"a": 2.908, "c": 15.391}, "sites": [["Nb", "1a", 0, 0, 0], ["Ru", "1d", 0.5, 0.5, 0.5], ["Ru", "2h", 0.5, 0.5, 0.1249], ["Ru", "2h", 0.5, 0.5, 0.3123], ["Si", "2g", 0, 0, 0.2109], ["Si", "2g", 0, 0, 0.4042]], "relaxed_in": "r²SCAN", "starting_structure": "a calculated one from the Alexandria database"}, "ground_state": {"method": "r²SCAN", "program": "our DFT code", "energy_above_hull_meV_per_atom": 20, "magnetic_order": "none"}, "notes_on_the_results": {"notes": ["Within 1.5 eV of the Fermi level the density of states, per eV and atom and averaged over about 0.1 eV, is highest (1.08) at the lower end of that range. Within 1.5 eV of the Fermi level it is lowest (0.18) at +1.05 eV."]}, "run_times": {"this_property": ["Our DFT code, r²SCAN single point with density of states (10 atoms, 432 k-points, 2,645-point k-mesh for the density of states): 30 s on 16 vCPUs (Intel Xeon)."]}}